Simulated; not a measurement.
{"formula": "Li2CrTiS4", "space_group": "P2/m", "property": "magnetic ground state among collinear orders", "method": {"name": "r²SCAN", "program": "dft", "known_error": "On metals of V to Ni other than oxides and halides in our tests, it told rightly whether a magnet has a net moment or is an antiferromagnet in 82 of 96, made strong magnets' net moments 14% too large on average, and gave moments to 13 of 22 that have no magnetic order. Its competing phases and elements may have used any of our builds. Put on one zero, their energies agreed within 0.13 meV per atom in nine of ten, but about one magnetic run in fifty ended in another state."}, "notes": ["The moments are spins alone, and a site's is that within a sphere whose radius is about 0.4 of its atom's shortest bond.", "Without a U, r²SCAN can turn an insulating sulfide or selenide with moments into a metal, as r²SCAN did GaV₄S₈ in our tests, though most such metals had no gap in HSE06 either.", "r²SCAN can give a metal moments that are too large, or that the real one lacks, and can choose the wrong order."], "caution": "Some of these results are doubtful; see the notes after them.", "structure": {"cell": {"a": 6.049, "b": 3.508, "c": 6.372, "beta": 108.58}, "sites": [["Li", "1a", 0, 0, 0], ["Li", "1e", 0.5, 0.5, 0], ["Cr", "1f", 0, 0.5, 0.5], ["Ti", "1g", 0.5, 0, 0.5], ["S", "2m", 0.2356, 0, 0.7276], ["S", "2n", 0.2502, 0.5, 0.2672]], "relaxed_in": "r²SCAN", "starting_structure": "a calculated one, made by putting other elements into a structure from the Materials Project or the Crystallography Open Database and relaxing it with the learned potential PET-OMat"}, "values": {"magnetic_order": "ferrimagnetic", "kind_of_order_is_decided_in_this_method": false, "net_moment_μB_per_formula_unit": 2.0, "magnetisation_T": 0.18, "site_moments_μB": {"Cr": 2.66, "Ti": -0.69}, "spin_polarisation_at_fermi_level_percent": -100, "whole_band_gap_of_the_insulating_spin_eV": 1.64, "list_of_orders": [{"order": "spins opposed in none of the Cr–Cr pairs at 3.53 Å, none of the Cr–Ti pairs at 3.54 Å and all at 6.33 Å", "energy_meV_per_magnetic_atom": -6.0}, {"order": "spins opposed in none of the Cr–Cr pairs at 3.53 Å, all of the Cr–Ti pairs at 3.54 Å and none at 6.33 Å", "energy_meV_per_magnetic_atom": -3.5}, {"order": "parallel spins", "energy_meV_per_magnetic_atom": 0}, {"order": "the ground state's order (spins opposed in none of the Cr–Cr pairs at 3.53 Å, all of the Cr–Ti pairs at 3.54 Å and all at 6.33 Å)", "energy_meV_per_magnetic_atom": 0.4}, {"order": "spins opposed in all of the Cr–Cr pairs at 3.53 Å, half of the Cr–Ti pairs at 3.54 Å and half at 6.33 Å", "energy_meV_per_magnetic_atom": 14.4}]}, "ground_state": {"method": "r²SCAN", "program": "dft", "energy_above_hull_meV_per_atom": 30}, "notes_on_the_results": {"notes": ["By their coarse meshes of k-points, the list's energies can be several meV off.", "The polarisation is averaged over about 0.1 eV, and is negative since it favours the minority spin.", "The magnetic order is undecided, since the lowest states are too close to rank with confidence. One of them has opposed spins and no net moment, and the values are for another. Spins are opposed in all of the Cr–Ti pairs at 3.50 Å and in none of the Cr–Cr pairs at 3.51 Å.", "This is the lowest state found from 12 collinear starts. The list's distances and energies, per Cr or Ti atom, are from rougher runs with fewer k-points, on the structure relaxed from parallel spins. With the two compared states relaxed and with the full k-points, this state lies 13.3 meV per Cr or Ti atom below parallel spins. The order that is lowest in the list has no final run to set against this one, so the pattern of the opposed spins is in doubt. The list leaves out further states, from +5.8 up.", "This order ends lower than in the list, after a relaxation that strains the crystal by up to 1.6%.", "It is a half-metal, with its gap in the majority spin."]}}